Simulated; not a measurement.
{"molecule": "BMe(OMe)", "what": "The cross section and rate for the ionisation of methoxo(methyl)boron by electrons, with its polarisability, in the gas", "formula": "C2H6BO", "ligands": {"Me": "methyl", "OMe": "methoxo"}, "about": "Each species is calculated as one molecule in vacuum, in its lowest form found. Molecules are chosen to fill series, and some have never been made.", "series": ["The ions of MMe(OMe), in the gas", "The ions of B(OMe)X, in the gas", "The ions of BMeX, in the gas", "The ions of BMeₙ(OMe), in the gas", "The ions of BMe₂₋ₙ(OMe)ₙ, in the gas", "The ions of BMe(OMe)ₙ, in the gas"], "method": {"structure": "The lowest form found of the neutral, a doublet, from starts that the learned potential OrbMol-v2 proposed. It was relaxed in ωB97X-D3(BJ), in PySCF.", "cross_section": "The binary-encounter-Bethe (BEB) model of Kim and Rudd (Phys. Rev. A 50, 3954), a formula with no fitted constant, on the binding and kinetic energies of Hartree–Fock orbitals from PySCF 2.15.1. Those are in def2-TZVP. The level with the largest share (100%) of the orbital that ωB97X-D3(BJ)'s ion lacks is moved to ωB97M-V's vertical ionisation energy, as is any that lies above that, and the others keep Hartree–Fock's energies, which are often too deep. The rates depend strongly on those levels, so they're rougher than the peak. It's the total over all the ions that a collision gives, but leaves out excitation followed by autoionisation. Orbitals of like energies are listed together.", "on_G₀W₀'s_levels": "The same sum, on ωB97X-D3(BJ)'s orbitals in that basis, with their binding energies from PySCF's G₀W₀ (density-fitted, by analytic continuation), and with no level moved. Each estimates a band of the photoelectron spectrum, without spin–orbit coupling, though beyond about 20 eV a real band often breaks up into satellites. Levels that DFT puts deeper than 40 eV only keep DFT's energies, and are marked so. A level's make-up is Löwdin's, in the free atoms' orbitals. Each spin has levels of its own, which only roughly stand for the ion's multiplets.", "dipole_and_polarisability": "ωB97M-V without its VV10 term, in PySCF, with all electrons in x2c-TZVPPall and diffuse functions. The polarisability is the electronic part alone, from the dipole in small static fields."}, "checks_against_measurements": ["On 13 measured peak cross sections of main-group molecules (etchants, CO2 and halides of Si, Ga, Ge and Sn), BEB on Hartree–Fock's levels is off by a mean of 1.54 Å² (20.6%), and it misses the limits that were set beforehand (20% in values, 50% in their differences, and 85% of those with the right sign). Its mean signed error is -9.8%, and its largest is 3.71 Å². Its differences between related molecules are 38% off, and 10 of the 11 that are clearly not zero have the right sign. On those 13, BEB on G₀W₀'s levels is off by 22.7%, and misses the limits too. On 7 more (alcohols, oxides of nitrogen and C2H2), which are too few to judge, the two are off by 12.5% and 20.6%, or 16.1% and 19.5% with a rough value for SiMe4.", "The rates, and the cross sections away from the peak, aren't checked.", "On 240 measured photoelectron bands up to 20 eV, of 50 small closed-shell molecules with no metal (matched in order), G₀W₀ is off by a mean of 0.24 eV (1.6%) and at most 1.0 eV, which passes the limit of 3% that was set beforehand. On 58 measured first bands of closed shells, many with heavy atoms, G₀W₀ is off by a mean of 0.15 eV (1.3%) and at most 0.5 eV, which passes the limit of 3% that was set beforehand. Radicals' aren't checked.", "On 16 measured polarisabilities (of hydrides, halides, three metallocenes and OsO4), ωB97M-V is off by a mean of 0.31 Å³ (3.6%), which passes the limit of 6% that was set beforehand, as do its trends. It had no case like this one, so this counts as unchecked."], "vertical_ionisation_energy_eV": {"ωB97M-V": 7.24, "PBE0-D3(BJ)": 7.47, "r²SCAN-D4": 7.5, "B2GP-PLYP-D3(BJ)": 7.34, "CCSD(T)": 7.35}, "Hartree–Fock_orbitals_[binding_eV,kinetic_eV,electrons]": [[8.4, 30.0, 1, "moved to the ionisation energy"], [13.0, 48.0, 2], [13.7, 41.6, 2], [14.0, 44.0, 1], [14.2, 34.5, 1], [14.9, 25.8, 3], [15.3, 26.9, 1], [17.4, 35.4, 1], [17.4, 39.0, 3], [19.2, 48.3, 1], [19.5, 48.1, 1], [25.3, 37.8, 2], [26.2, 38.7, 2], [37.5, 71.2, 2], [207.3, 296.7, 2], [305.8, 435.9, 4], [559.8, 794.3, 2]], "BEB_cross_section_Å²": {"8 eV": 0.112, "10 eV": 0.413, "12 eV": 0.67, "15 eV": 1.2, "20 eV": 3.01, "30 eV": 5.91, "50 eV": 8.43, "70 eV": 9.05, "100 eV": 8.9, "200 eV": 7.16, "500 eV": 4.25, "1000 eV": 2.59}, "its_peak": {"eV": 78, "Å²": 9.08}, "BEB_rate_coefficient_for_Maxwellian_electrons_m³_per_s": {"kT = 2 eV": {"value": 4.4e-16, "with_the_methods'_highest_and_lowest_ionisation_energies": [3.7e-16, 4.4e-16]}, "kT = 3 eV": {"value": 2.4e-15, "with_the_methods'_highest_and_lowest_ionisation_energies": [2.1e-15, 2.4e-15]}, "kT = 5 eV": {"value": 1.2e-14, "with_the_methods'_highest_and_lowest_ionisation_energies": [1.2e-14, 1.2e-14]}, "kT = 10 eV": {"value": 6.1e-14, "with_the_methods'_highest_and_lowest_ionisation_energies": [5.9e-14, 6.1e-14]}}, "on_G₀W₀'s_levels": {"G₀W₀_levels_[binding_eV,kinetic_eV,electrons,make-up]": [[7.6, 30.5, 1, "50% B 2p, 23% B 2s"], [12.1, 50.1, 2, "56% O 2p, 20% H 1s"], [12.7, 51.9, 1, "51% O 2p, 20% C 2p"], [12.9, 35.8, 1, "59% C 2p"], [13.0, 48.7, 1, "44% O 2p, 24% C 2p"], [13.4, 35.8, 1, "58% C 2p"], [14.3, 26.2, 3, "57% C 2p, 35% H 1s"], [14.5, 27.1, 1, "56% C 2p, 28% H 1s"], [16.2, 36.5, 4, "42% C 2p, 31% O 2p"], [17.9, 48.3, 2, "44% O 2p, 27% C 2p"], [22.6, 38.6, 2, "48% C 2s, 35% H 1s"], [23.4, 40.7, 2, "41% C 2s, 28% H 1s"], [32.1, 71.7, 2, "64% O 2s"], [186.9, 296.2, 2, "99% B 1s", "DFT's"], [279.9, 435.5, 4, "99% C 1s", "DFT's"], [523.6, 793.8, 2, "100% O 1s", "DFT's"]], "BEB_cross_section_Å²": {"8 eV": 0.0539, "10 eV": 0.324, "12 eV": 0.564, "15 eV": 1.35, "20 eV": 3.45, "30 eV": 6.63, "50 eV": 9.3, "70 eV": 9.9, "100 eV": 9.68, "200 eV": 7.74, "500 eV": 4.57, "1000 eV": 2.78}, "its_peak": {"eV": 76, "Å²": 9.92}, "BEB_rate_coefficient_for_Maxwellian_electrons_m³_per_s": {"kT = 2 eV": 3.8e-16, "kT = 3 eV": 2.3e-15, "kT = 5 eV": 1.3e-14, "kT = 10 eV": 6.7e-14}, "agreement": "Its first level, at 7.58 eV, is 5% above ωB97M-V's vertical ionisation energy. Its peak is 9% above that on Hartree–Fock's levels, and its rate at kT = 3 eV is 1% below theirs."}, "in_ωB97M-V": {"dipole_moment_D": 1.03, "mean_polarisability_Å³": 7.76}, "atoms_in_ωB97X-D3(BJ)_Å": "B 0.000 0.000 0.000; C 0.503 -0.551 -1.380; H 0.113 -1.555 -1.584; H 1.596 -0.585 -1.396; H 0.202 0.119 -2.190; C -1.254 -0.183 2.079; O -0.801 -0.684 0.822; H -0.931 -0.872 2.861; H -0.849 0.812 2.269; H -2.345 -0.143 2.062", "run_times": ["ωB97X-D3(BJ) relaxations of a neutral species, with its vibrations, and its single points in four functionals and with spin–orbit coupling, and its ions at that structure, its Hartree–Fock orbitals and its dipole in small fields, in PySCF (10 atoms): 554 s on 4 vCPUs (AMD EPYC).", "ωB97X-D3(BJ) single points of a neutral and its cation, with the neutral's Hartree–Fock orbitals and G0W0 levels, in PySCF (10 atoms): 28 s on 4 vCPUs (AMD EPYC)."]}